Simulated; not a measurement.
{"formula": "CaCoGe3", "space_group": "I4mm", "property": "orbital make-up of the electronic states", "method": {"name": "r²SCAN, with Löwdin's projections of the states", "program": "our DFT code", "known_error": "In our tests on 61 crystals, our DFT code and VASP agreed within 0.05 eV on a centre and 1 point on a share nine times in ten, but another choice of orbitals often changes a share by 10 to 60% of itself, and typically moves a centre by 0.1 eV, or by 0.3 for an early metal's d and 0.7 for a metal's p."}, "notes": ["Our DFT code projects the states on free atoms' orbitals, made orthogonal by Löwdin's method, and our own script averages over energy, so counts and shares are approximate.", "A shell's centre is the mean energy of the middle 80% of its filled states, over all its element's atoms, and its marks are the means around their 10% and 90% points. Its count includes its share of the bonds, so a formally empty shell has one too.", "Energies are from the Fermi level, and states are counted down to −12 eV, or −17 for Ge 4s and Ge 4p. A shell may have gaps between its marks, so its centre is a mean and needn't be a level. Weight in a distant band can pull a mark far out, and the centre too.", "Densities of states are of both spins, and are converged to about 5%, except beside narrow peaks and in dips. Those at the Fermi level are averaged over about 0.1 eV, so beside a steep edge they take in its tail.", "The rest of the states lies in shells that aren't named, such as most elements' outer s, or in no orbital, as between the atoms. Most metals' empty p shells aren't projected on, so their neighbours' counts and shares take in part of that weight.", "The empty d shell of Ca is projected on for the shares, and not for the counts.", "The d shell of Ca is wide enough to take in part of the neighbours' states, so its weight at the Fermi level can be too high.", "The remaining notes are on the crystal's structure and ground state.", "r²SCAN puts the magnetic metals Cr, Fe and Co too low in energy beside many of their compounds, so one that has been made can seem unstable, most of all where that element is among its competing phases."], "values": {"filled_shells": {"Co 3d": {"electrons_per_atom": 8.1, "centre_eV": -1.71, "lower_mark_eV": -3.4, "upper_mark_eV": -0.6}, "Ge 4s": {"electrons_per_atom": 1.5, "centre_eV": -8.39, "lower_mark_eV": -11.5, "upper_mark_eV": -3.3}, "Ge 4p": {"electrons_per_atom": 2.9, "centre_eV": -3.31, "lower_mark_eV": -8.2, "upper_mark_eV": -0.8}}, "states_at_the_fermi_level_per_eV_per_atom": 0.36, "mean_states_per_eV_per_atom_in_ranges_from_the_fermi_level": {"−1.5 to 0 eV": 0.78, "−0.3 to 0 eV": 0.47, "0 to 0.3 eV": 0.34, "0 to 1.5 eV": 0.28}, "shares_at_the_fermi_level_percent": {"Co 3d": 39, "Ge 4p": 38, "Ca 3d": 9, "Ge 4s": 8, "the rest": 6}, "states_at_the_fermi_level_per_eV_per_atom_of_its_element": {"Ca 3d": 0.17, "Co 3d": 0.71, "Ge 4s": 0.048, "Ge 4p": 0.23}}, "structure": {"cell": {"a": 4.266, "c": 9.791}, "sites": [["Ca", "2a", 0, 0, 0], ["Co", "2a", 0, 0, 0.3434], ["Ge", "2a", 0, 0, 0.5722], ["Ge", "4b", 0, 0.5, 0.2483]], "relaxed_in": "r²SCAN", "starting_structure": "a calculated one from the Alexandria database"}, "ground_state": {"method": "r²SCAN", "program": "our DFT code", "energy_above_hull_meV_per_atom": 31, "magnetic_order": "none"}, "notes_on_the_results": {"notes": ["Within 1.5 eV of the Fermi level the density of states, per eV and atom and averaged over about 0.1 eV, is highest (1.83) at the lower end of that range. Within 1.5 eV of the Fermi level it is lowest (0.17) at +1.45 eV."]}, "run_times": {"this_property": ["Our DFT code, r²SCAN single point with density of states, 2 runs (5 atoms, 9×9×9 k-mesh, 17×17×17 k-mesh for the density of states): 48 to 50 s each on 4 vCPUs (AMD EPYC).", "Of these, the runs added for the analysis of the shells (methods run: r²SCAN) used 3.3 vCPU-minutes.", "Of these, the runs added for the analysis of the Fermi level (methods run: r²SCAN) used 3.2 vCPU-minutes.", "A calculation may also rest on runs that weren't added for it."]}}